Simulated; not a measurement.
{"formula": "Mn5PdS8", "space_group": "F-43m", "property": "orbital make-up of the electronic states", "method": {"name": "r²SCAN, with Löwdin's projections of the states", "program": "our DFT code", "known_error": "In our tests on 61 crystals, our DFT code and VASP agreed within 0.05 eV on a centre and 1 point on a share nine times in ten, but another choice of orbitals often changes a share by 10 to 60% of itself, and typically moves a centre by 0.1 eV, or by 0.3 for an early metal's d and 0.7 for a metal's p."}, "notes": ["Our DFT code projects the states on free atoms' orbitals, made orthogonal by Löwdin's method, and our own script averages over energy, so counts and shares are approximate.", "A shell's centre is the mean energy of the middle 80% of its filled states, over all its element's atoms, and its marks are the means around their 10% and 90% points. Its count includes its share of the bonds, so a formally empty shell has one too.", "Energies are from the Fermi level, and states are counted down to −12 eV, or −17 for S 3p. A shell may have gaps between its marks, so its centre is a mean and needn't be a level. Weight in a distant band can pull a mark far out, and the centre too.", "Densities of states are of both spins, and are converged to about 5%, except beside narrow peaks and in dips. Those at the Fermi level are averaged over about 0.1 eV, so beside a steep edge they take in its tail.", "The rest of the states lies in shells that aren't named, such as most elements' outer s, or in no orbital, as between the atoms. Most metals' empty p shells aren't projected on, so their neighbours' counts and shares take in part of that weight.", "The remaining notes are on the crystal's structure and ground state.", "Without a U, r²SCAN can turn an insulating sulfide or selenide with moments into a metal, as r²SCAN did GaV₄S₈ in our tests, though most such metals had no gap in HSE06 either.", "r²SCAN can give a metal moments that are too large, or that the real one lacks, and can choose the wrong order.", "r²SCAN's large moments on Mn made several metals' volumes over 5% too large in our tests."], "caution": "The crystal's structure or ground state is in some doubt; see the notes after the results.", "values": {"filled_shells": {"Mn 3d": {"electrons_per_atom": 5.3, "centre_eV": -3.45, "lower_mark_eV": -5.2, "upper_mark_eV": -1.3}, "Pd 4d": {"electrons_per_atom": 9.0, "centre_eV": -2.84, "lower_mark_eV": -5.2, "upper_mark_eV": -1.0}, "S 3p": {"electrons_per_atom": 4.8, "centre_eV": -3.84, "lower_mark_eV": -5.9, "upper_mark_eV": -1.3}}, "states_at_the_fermi_level_per_eV_per_atom": 0.35, "mean_states_per_eV_per_atom_in_ranges_from_the_fermi_level": {"−1.5 to 0 eV": 0.48, "−0.3 to 0 eV": 0.38, "0 to 0.3 eV": 0.48, "0 to 1.5 eV": 0.45}, "shares_at_the_fermi_level_percent": {"S 3p": 52, "Mn 3d": 35, "Pd 4d": 8, "the rest": 6}, "states_at_the_fermi_level_per_eV_per_atom_of_its_element": {"Mn 3d": 0.34, "Pd 4d": 0.37, "S 3p": 0.32}}, "structure": {"cell": {"a": 10.07}, "sites": [["Mn", "4a", 0, 0, 0], ["Mn", "16e", 0.6245, 0.6245, 0.6245], ["Pd", "4c", 0.25, 0.25, 0.25], ["S", "16e", 0.3852, 0.3852, 0.3852], ["S", "16e", 0.8655, 0.8655, 0.8655]], "relaxed_in": "r²SCAN", "starting_structure": "a calculated one from the Alexandria database"}, "ground_state": {"method": "r²SCAN", "program": "our DFT code", "energy_above_hull_meV_per_atom": 36, "magnetic_order": "ferrimagnetic"}, "notes_on_the_results": {"notes": ["Within 1.5 eV of the Fermi level the density of states, per eV and atom and averaged over about 0.1 eV, is highest (0.99) at −0.95 eV. It stays above half of that from −1.33 to −0.83 eV. Within 1.5 eV of the Fermi level it is lowest (0.21) at −0.55 eV.", "The remaining notes are on the crystal's structure and ground state.", "The Mn ions lie on a symmetry axis and, by a rough count from the net moment, may have their d level partly filled, and no run started from a Jahn–Teller distortion that alternates from ion to ion. So r²SCAN could have missed a gap that needs such a distortion, or an order of the orbitals or charges."]}, "run_times": {"this_property": ["Our DFT code, r²SCAN single point with density of states (14 atoms, 6×6×6 k-mesh, 12×12×12 k-mesh for the density of states, spin-polarised): 41 s on 16 vCPUs (AMD EPYC)."]}}